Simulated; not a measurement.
{"formula": "Tm2Ni2Al", "space_group": "Immm", "property": "Raman spectrum", "method": {"name": "harmonic modes at Γ, from force constants by perturbation theory in r²SCAN", "program": "Our DFT code, with our own scripts for the modes and their symmetries", "known_error": "In our tests on 8 metals, half of 23 measured Raman lines were met within 2.1%, but three were 13 to 15% off."}, "notes": ["The lines' areas aren't calculated.", "The k-points can move a metal's low modes far: in our tests a denser mesh raised one by half in one metal, and made a large imaginary one real in another.", "Our tests of these vibrations against measurement had no crystal with a partly filled 4f shell in the core.", "The remaining notes are on the crystal's structure and ground state.", "Tm is calculated as trivalent, with its 4f electrons held in the core, so their moment and levels are left out. Its PAW file is pslibrary's, regenerated with an added f projector that was set by agreement with VASP."], "caution": "Some of these results are doubtful; see the notes after them.", "values": {"lines_allowed_by_symmetry": 6, "strongest_line_cm-1": null, "strongest_line_percent_of_area": null, "strongest_line_efficiency_1e-9_per_cm_per_sr": null, "total_efficiency_1e-9_per_cm_per_sr": null, "lines": [{"frequency_cm-1": 107, "symmetry": "Ag", "kinetic_energy_and_motion": "Tm 93%"}, {"frequency_cm-1": 113, "symmetry": "B2g", "kinetic_energy_and_motion": "Tm 100%"}, {"frequency_cm-1": 126, "symmetry": "B3g", "kinetic_energy_and_motion": "Tm 99%"}, {"frequency_cm-1": 156, "symmetry": "B1g", "kinetic_energy_and_motion": "Ni 100%"}, {"frequency_cm-1": 162, "symmetry": "B3g", "kinetic_energy_and_motion": "Ni 99%"}, {"frequency_cm-1": 187, "symmetry": "Ag", "kinetic_energy_and_motion": "Ni 93%"}], "optical_modes_by_where_symmetry_allows_them": {"Raman": "2Ag + B1g + B2g + 2B3g", "infrared": "2B1u + 2B2u + 2B3u"}}, "structure": {"cell": {"a": 4.124, "b": 5.306, "c": 8.128}, "sites": [["Tm", "4i", 0, 0, 0.2976], ["Ni", "4g", 0, 0.267, 0], ["Al", "2b", 0, 0.5, 0.5]], "relaxed_in": "r²SCAN", "starting_structure": "a calculated one from the Materials Project"}, "ground_state": {"method": "r²SCAN", "program": "our DFT code", "energy_above_hull_meV_per_atom": 0, "magnetic_order_without_4f_moments": "none"}, "notes_on_the_results": {"notes": ["In r²SCAN the crystal has no gap, so any laser would be in resonance.", "A separate calculation of its harmonic spectrum, by frozen waves, found no imaginary mode at its own wavevectors."]}, "run_times": {"this_property": ["Our DFT code, r²SCAN DFPT Γ-point phonons with their ground state (5 atoms, 1,152 k-points): 5.8 min on 16 vCPUs (Intel Xeon)."]}}